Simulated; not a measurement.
{"formula": "TbPd2Ge2", "space_group": "I4/mmm", "property": "Bader charges", "method": {"name": "r²SCAN, with Bader's analysis of the density", "program": "our DFT code", "known_error": "In our tests on ten compounds of lanthanides with 4f in the core, our DFT code's charge on the lanthanide was 0.03 to 0.08 e higher than VASP's, and no other element's differed by more."}, "notes": ["A Bader charge is not an oxidation state: in a salt it's usually smaller, and in an alloy it also counts how the atoms share the space.", "Our own script averages the atoms' charges, and gives any maximum of the density on a bond between two like atoms of a non-metal or metalloid to those atoms.", "Electrons between the atoms, as in an electride, count as an atom's unless the density has a maximum there.", "The remaining notes are on the crystal's structure and ground state.", "Tb is calculated as trivalent, with its 4f electrons held in the core, so their moment and levels are left out. Its PAW file is pslibrary's, regenerated with an added f projector that was set by agreement with VASP."], "caution": "The crystal's structure or ground state is in some doubt; see the notes after the results.", "structure": {"cell": {"a": 4.235, "c": 10.141}, "sites": [["Tb", "2a", 0, 0, 0], ["Pd", "4d", 0, 0.5, 0.25], ["Ge", "4e", 0, 0, 0.3807]], "relaxed_in": "r²SCAN", "starting_structure": "a calculated one from the Materials Project"}, "values": {"mean_charges_e": {"Tb": 1.68, "Pd": -0.61, "Ge": -0.23}, "mean_basin_volumes_Å3": {"Tb": 17.6, "Pd": 18.9, "Ge": 17.8}}, "ground_state": {"method": "r²SCAN", "program": "our DFT code", "energy_above_hull_meV_per_atom": 0, "magnetic_order_without_4f_moments": "none"}, "notes_on_the_results": {"notes": ["The remaining notes are on the crystal's structure and ground state.", "Learned potentials relaxed some other structures of this formula and put them higher, and DFT didn't calculate them, so one may still be lower."]}, "run_times": {"this_property": ["Our DFT code, r²SCAN single point with Bader charges (5 atoms, 972 k-points): 18 s on 4 vCPUs (AMD EPYC)."]}}